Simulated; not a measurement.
{"formula": "Mo3B2", "space_group": "P4/mbm", "property": "optical response and colour of a metal", "method": {"name": "r²SCAN", "program": "dft", "known_error": "In our tests on 21 metals, its reflectance near 633 nm missed the measured one by 4 percentage points in the median, but by 19 to 28 in copper, TiN and AuAl₂, and in an earlier test by 38 in VN."}, "notes": ["The spectrum is that of independent particles, without local fields or spin–orbit coupling. The free electrons' damping isn't calculated, but taken as 0.1 eV. The transitions between bands are smeared by 0.1 eV, and their lifetimes, which would smooth peaks and dips, are left out.", "A reflectance is a flat surface's at normal incidence, and the colour is that of its mirror reflection in daylight. They and ε are means over polarisations. The film is free-standing and has that mean ε, and the sunlight is AM1.5G. The sphere is far smaller than the wavelength, and a value for a range is a mean over photon energy.", "The lowest plasmon is taken as the first energy at which ε₁ rises through zero with an ε₂ under 2, or under 5 if that zero is sharp."], "structure": {"cell": {"a": 6.01, "c": 3.145}, "sites": [["Mo", "2a", 0, 0, 0], ["Mo", "4h", 0.1729, 0.6729, 0.5], ["B", "4g", 0.3877, 0.8877, 0]], "relaxed_in": "r²SCAN", "starting_structure": "a calculated one from the Materials Project"}, "values": {"unscreened_plasma_energy_of_free_electrons_eV": 5.77, "least_unscreened_plasma_energy_over_polarisations_eV": 5.11, "polarisation_of_plasmon_and_onset": "across c", "lowest_plasmon_eV": null, "interband_onset_eV": null, "reflectance_percent": {"450 nm": 50, "550 nm": 58, "633 nm": 64, "650 nm": 65}, "permittivity_at_633_nm": {"ε1": -8.9, "ε2": 24}, "interband_ε2": {"0.5 eV": 120, "0.75 eV": 74, "1 eV": 45, "1.25 eV": 46, "1.5 eV": 42, "2 eV": 23, "3 eV": 18, "5 eV": 14}, "plasmonic_quality_−ε1/ε2_at_633_nm": 0.37, "colour_CIELAB": {"L*": 81, "a*": 3, "b*": 8, "C*": 8}, "sunlight_absorbed_by_an_opaque_piece_percent": 34, "daylight_through_a_10_nm_film_percent": 22, "width_of_hyperbolic_range_eV": 0.0, "absorption_of_a_small_sphere_in_water_um2_per_um3": {"400 to 700 nm": 13, "700 to 1350 nm": 3.3}, "mean_interband_ε2_from_800_to_2500_nm": 61}, "ground_state": {"method": "r²SCAN", "program": "dft", "energy_above_hull_meV_per_atom": 21, "magnetic_order": "none"}, "notes_on_the_results": {"notes": ["The free electrons' plasma energy is 5.77 eV (6.1 across c and 5.1 along c). The plasmon is given for light polarised across c, where the crystal conducts best. That polarisation's ε₁ first rises through zero at 2.47 eV, but with an ε₂ of 18 that is too damped to count as a plasmon. That polarisation has no plasmon up to 24 eV.", "For light polarised across c, the ε₂ of the transitions between bands is already over 1 at 0.3 eV, the lowest energy that is looked at, so no onset is given.", "At 633 nm, depending on the polarisation, it reflects 63% across c and 67% along c, a contrast of 5 points by the unrounded values.", "The absorption of a small sphere of it in water has no strong, clear peak between 0.5 and 5 eV, but rises to 37 μm² per μm³ by 5 eV. The sphere's plasmon needs ε₁ near −3.5 and a small ε₂.", "From 3.45 eV to 4.63 eV, ε₁ is negative for one polarisation and positive for another, and that is the widest of several such stretches. But to count as hyperbolic it has to be larger in size than ε₂ in both, and no such range is 0.05 eV wide. Within that stretch it comes nearest at 3.72 eV, where ε is −1.9 + 18i across c and 3.2 + 15i along c."]}, "run_times": {"this_property": ["r²SCAN single point with independent-particle optics (10 atoms, 504 k-points, 68 empty bands): 19 min on 4 vCPUs (AMD EPYC)."]}}